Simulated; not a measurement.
{"formula": "SrCuAs2O7", "space_group": "P2_1/c", "property": "refractive index and optical absorption", "method": {"name": "r²SCAN by independent particles, moved to HSE06's gap, without excitons, local fields, phonons or spin–orbit coupling", "program": "dft", "known_error": "We have no test on magnets, and in our tests on 54 other crystals with direct gaps over 1.2 eV, it missed the refractive index measured below the gap by 3% on average."}, "notes": ["The onsets share the error of HSE06's gap. In our tests on nine magnetic oxides of copper, HSE06's gap was always wider than the measured one, by 1.4 eV on average.", "Coordinates of k are in the reciprocal axes of the conventional cell.", "The remaining notes are on the crystal's structure and ground state.", "r²SCAN can choose the wrong magnetic order, or give one to a crystal that really has none."], "caution": "Some of these results are doubtful; see the notes after them.", "values": {"refractive_index_at_long_wavelengths": 1.73, "electronic_permittivity": 2.98, "refractive_index_at_589_nm": 1.75, "refractive_index_at_589_nm_by_polarisation": {"nearly perpendicular to the bc plane": 1.73, "along b": 1.75, "at 5° from c": 1.76}, "birefringence_at_long_wavelengths": 0.031, "birefringence_at_589_nm": 0.037, "abbe_number": 50, "onset_of_direct_absorption_at_1_per_μm_eV": 4.48, "onset_above_band_gap_eV": 0.13, "onset_of_direct_absorption_at_10_per_μm_eV": 4.63, "direct_absorption_at_589_nm_per_μm": 0, "efficiency_of_an_ideal_solar_cell_0.5_μm_thick_by_direct_absorption_percent": 0.0}, "structure": {"cell": {"a": 5.603, "b": 8.278, "c": 13.851, "beta": 111.9}, "sites": [["Sr", "4e", 0.0055, 0.1608, 0.216], ["Cu", "4e", 0.3228, 0.6392, 0.6188], ["As", "4e", 0.3311, 0.1864, 0.0059], ["As", "4e", 0.4045, 0.0296, 0.6571], ["O", "4e", 0.0977, 0.1619, 0.8909], ["O", "4e", 0.1589, 0.0512, 0.6951], ["O", "4e", 0.2778, 0.0955, 0.1056], ["O", "4e", 0.3144, 0.1057, 0.5311], ["O", "4e", 0.3274, 0.627, 0.7655], ["O", "4e", 0.3604, 0.6508, 0.4819], ["O", "4e", 0.4961, 0.1599, 0.3472]], "relaxed_in": "r²SCAN", "starting_structure": "a calculated one from the Materials Project"}, "ground_state": {"method": "r²SCAN", "program": "dft", "energy_above_hull_meV_per_atom": 0, "magnetic_order": "antiferromagnetic"}, "notes_on_the_results": {"notes": ["Every transition is moved up by 2.55 eV, which makes the least direct gap 4.36 eV, as in HSE06. That is also its band gap.", "The transition across r²SCAN's least direct gap, at the zone-boundary point k = (0.5, 0.5, 0), is forbidden or nearly so: its Kane energy 2|p|²/m is under 0.01 eV. No transition at that point up to 3.0 eV higher has a mean Kane energy of 1 eV.", "Some polarisation reaches 1 per μm at 4.43 eV, and at 4.59 eV all of them do, a spread of 0.17 eV. The first polarisation lies along b and the last nearly perpendicular to the bc plane, 90° apart.", "Up to 11 eV, the mean ε₂, smoothed, has peaks of 0.28 at 4.6 eV, 0.69 at 5.6 eV and 1.3 at 7.0 eV.", "The shift exceeds the gap that it corrects, so the strength of the absorption near the edge is uncertain. Where that absorption is strong, the index is uncertain too, even at long wavelengths. In a magnet one shift for all transitions is crude, and those within an ion's own shell, which colour many such crystals, are missing.", "The remaining notes are on the crystal's structure and ground state.", "Without a U, the gap in r²SCAN of a compound with moments on an open d shell can be several times too narrow."]}, "run_times": {"this_property": ["HSE06 single point with band energies (44 atoms, 18 k-points, bands at 6 k-points, spin-polarised): 3.0 min on 32 vCPUs (AMD EPYC).", "r²SCAN single point with independent-particle optics, 2 runs (44 atoms, 72 k-points, spin-polarised): 5.0 min (1 k-point for the optics, 82 empty bands) and 61 min (149 empty bands) on 16 vCPUs (AMD EPYC).", "Together these used 19 vCPU-hours."]}}